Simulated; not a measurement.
{"formula": "NbSi2", "space_group": "P6_422", "property": "plasma frequency and Fermi velocity", "method": {"name": "r²SCAN", "program": "The DFT code and BoltzTraP2 26.3.1", "known_error": "In our tests on 28 metals, its plasma frequencies missed the measured ones by 13% in the median and were mostly too high, most of all in the magnets Fe and FeSn, at 1.7 and 2.6 times the measured."}, "notes": ["BoltzTraP2 interpolated the bands from 144 irreducible k-points. The sums over the Fermi surface are at 300 K, without spin–orbit coupling. The plasma frequency is Drude's, unscreened. All electrons are taken to have one mean free path λ, which isn't calculated. Correlations that make electrons heavier are left out."], "structure": {"cell": {"a": 4.796, "c": 6.579}, "sites": [["Nb", "3c", 0.5, 0, 0], ["Si", "6i", 0.1584, 0.3168, 0]], "relaxed_in": "r²SCAN", "starting_structure": "a calculated one from the Alexandria database"}, "values": {"plasma_frequency_eV": 3.44, "rms_fermi_velocity_1e5_m_per_s": 4.46, "resistivity_times_mean_free_path_1e-16_ohm_m2": 20.2, "lowest_plasma_frequency_eV": 3.11, "highest_plasma_frequency_eV": 4.02, "resistivity_times_mean_free_path_along_best_axis_1e-16_ohm_m2": 19.9, "resistivity_times_mean_free_path_along_worst_axis_1e-16_ohm_m2": 20.4}, "measured": ["Measured: plasma energy 2.3 eV (Drude fit to optical constants).", "Measured: plasma energy 2.3 eV (optical)."], "ground_state": {"method": "r²SCAN", "program": "dft", "energy_above_hull_meV_per_atom": 0, "magnetic_order": "none"}, "notes_on_the_results": {"notes": ["The plasma frequency is 3.11 eV in the ab plane and 4.02 along c, with a root mean square of 3.44.", "The resistivity times λ is 20.4 × 10⁻¹⁶ Ω m² in the ab plane and 19.9 along c, with a harmonic mean of 20.2."]}, "run_times": {"this_property": ["r²SCAN single point with band energies, 2 runs (9 atoms, 384 k-points): 12 s (bands at 56 k-points) and 19 s (bands at 144 k-points) on 4 vCPUs (AMD EPYC).", "r²SCAN single point with band energies (9 atoms, 384 k-points, bands at 320 k-points): 11 s on 16 vCPUs (AMD EPYC).", "BoltzTraP2, band interpolation and Boltzmann transport, 2 runs (9 atoms, 3 bands): 6 s (56 irreducible k-points) and 6 s (144 irreducible k-points) on 4 vCPUs (Intel Xeon).", "Together these used 5.8 vCPU-minutes."]}}